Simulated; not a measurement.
{"formula": "Ba2(OH)2ICl", "space_group": "P3m1", "property": "band gap", "method": {"name": "HSE06, without phonons or spin–orbit coupling, but for the values that name the coupling", "program": "dft", "known_error": "In our tests on crystals other than halides to which it gave 4 to 6 eV, HSE06 missed 14 measured band gaps by 0.4 eV on average, nearly always too narrow, and 28 edges of absorption by as much, either way."}, "notes": ["The change that spin–orbit coupling makes to the gap is from HSE06 made self-consistent with it."], "structure": {"cell": {"a": 4.493, "c": 11.108}, "sites": [["Ba", "1a", 0, 0, 0], ["Ba", "1b", "1/3", "2/3", 0.4606], ["O", "1c", "2/3", "1/3", 0.4026], ["O", "1c", "2/3", "1/3", 0.9416], ["H", "1c", "2/3", "1/3", 0.3156], ["H", "1c", "2/3", "1/3", 0.8544], ["I", "1a", 0, 0, 0.6792], ["Cl", "1b", "1/3", "2/3", 0.174]], "relaxed_in": "r²SCAN", "starting_structure": "a calculated one from the Open Quantum Materials Database"}, "values": {"band_gap_eV": 4.7, "gap_type": "direct", "valence_top_at": "Γ", "conduction_bottom_at": "Γ", "least_direct_gap_eV": 4.7, "band_gap_with_spin_orbit_eV": 4.35, "least_direct_gap_with_spin_orbit_eV": 4.35}, "ground_state": {"method": "r²SCAN", "program": "dft", "energy_above_hull_meV_per_atom": 25, "band_gap_eV": 4.13, "band_gap_with_spin_orbit_eV": 3.81, "magnetic_order": "none"}, "notes_on_the_results": {"notes": ["The valence bands are as high at A, to within 0.01 eV."]}, "run_times": {"this_property": ["HSE06 single point with band energies, 2 runs (8 atoms, 36 k-points): 11 s (bands at 1 k-point) and 39 s (bands at 2 k-points) on 16 vCPUs (Intel Xeon).", "HSE06+SOC single point with band energies (8 atoms, 36 k-points, bands at 1 k-point): 61 s on 16 vCPUs (Intel Xeon).", "Together these used 30 vCPU-minutes."]}}